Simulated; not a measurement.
{"formula": "MnFe3Co8Ga4", "space_group": "R-3m", "property": "magnetic moments under pressure", "method": {"name": "r²SCAN, from cells of slightly less and more volume with the shape and atoms relaxed, at 0 K", "program": "dft", "known_error": "In our tests of r²SCAN on three strongly magnetic metals, the net moment's fall with pressure was within 12% of the measured one in two of them, but three times too small in YFe₂, and in 29 crystals whose d ln m/d ln V was 1 or more, another meta-GGA found no magnetic order in half, and typically differed by a factor of two in the rest."}, "notes": ["The remaining notes are on the crystal's structure and ground state.", "r²SCAN can give a metal moments that are too large, or that the real one lacks, and can choose the wrong order."], "values": {"log_moment_slope_with_log_volume": 0.72, "hydrostatic_bulk_modulus_GPa": 197}, "structure": {"cell": {"a": 4.011, "c": 39.306}, "sites": [["Mn", "3a", 0, 0, 0], ["Fe", "3b", 0, 0, 0.5], ["Fe", "6c", 0, 0, 0.25], ["Co", "6c", 0, 0, 0.0632], ["Co", "6c", 0, 0, 0.1874], ["Co", "6c", 0, 0, 0.3117], ["Co", "6c", 0, 0, 0.4375], ["Ga", "6c", 0, 0, 0.1251], ["Ga", "6c", 0, 0, 0.3744]], "relaxed_in": "r²SCAN", "starting_structure": "a guess, made by putting other elements into another crystal's structure, and relaxing or resizing it with learned potentials"}, "ground_state": {"method": "r²SCAN", "program": "dft", "energy_above_hull_meV_per_atom": 0, "magnetic_order": "ferromagnetic"}, "notes_on_the_results": {"notes": ["With 2% less and more volume (steps of 0.02 in ln V), and the shape and atoms relaxed, in the same magnetic order, the pressure changes by +4.15 and −3.73 GPa, which is a bulk modulus of 197 GPa. Each 1% of volume changes a by 0.33% and c by 0.34%.", "The integral of the spin density's size, which is 1.50 μB per atom, changes by −1.37% when squeezed and by +1.52% when stretched, so d ln m/d ln V is 0.72. The net moment changes by −0.204 and +0.243 μB per formula unit."]}, "run_times": {"this_property": ["r²SCAN relaxation in a fixed cell, 5 runs (16 atoms, 432 k-points, spin-polarised): from 26 s (1 step) to 56 s (3 steps) on 16 vCPUs, summing to 3.0 min."]}}